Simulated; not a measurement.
{"formula": "CoGaV3Se8", "space_group": "R3m", "property": "magnetic ground state among collinear orders", "method": {"name": "r²SCAN", "program": "dft", "known_error": "On insulators without a U in our tests, it told rightly whether a magnet has a net moment or is an antiferromagnet in 124 of 135, missed measured ordered moments by 0.4 μB on average, and gave an order to 9 of 22 that really have none. Its competing phases and elements may have used one too. Put on one zero, their energies agreed within 0.13 meV per atom in nine of ten, but about one magnetic run in fifty ended in another state."}, "notes": ["The moments are spins alone, and a site's is that within a sphere whose radius is about 0.4 of its atom's shortest bond.", "A label such as Se1 counts that element's sites, in the structure's order.", "r²SCAN's large moments can open a gap in a chalcogenide or pnictide of Fe, Co or Ni that is really a metal, as FeSe is, though a real gap may also be over twice as wide."], "caution": "Some of these results are doubtful; see the notes after them.", "structure": {"cell": {"a": 7.258, "c": 17.55}, "sites": [["Co", "3a", 0, 0, 0], ["Ga", "3a", 0, 0, 0.4107], ["V", "9b", 0.1431, 0.8569, 0.8694], ["Se", "3a", 0, 0, 0.2708], ["Se", "3a", 0, 0, 0.7756], ["Se", "9b", 0.1492, 0.8508, 0.1143], ["Se", "9b", 0.1597, 0.8403, 0.6103]], "relaxed_in": "r²SCAN", "starting_structure": "a calculated one, made by putting other elements into a structure from the Materials Project or the Crystallography Open Database and relaxing it with the learned potential PET-OMat"}, "values": {"magnetic_order": "antiferromagnetic", "kind_of_order_is_decided_in_this_method": true, "net_moment_μB_per_formula_unit": 0.0, "site_moments_μB": {"Co": [2.16, -2.16], "V": [1.37, -1.37], "Se1": [0.07, -0.07], "Se2": [0.12, -0.12], "Se4": [0.16, -0.16]}, "list_of_orders": [{"order": "the ground state's order (spins opposed in all of the Co–V pairs at 2.91 Å and none at 4.29 Å)", "energy_meV_per_magnetic_atom": -44}, {"order": "Co opposed to V (spins opposed in all of the Co–V pairs at 2.91 Å and all at 4.29 Å)", "energy_meV_per_magnetic_atom": -25}, {"order": "parallel spins (1.5 μB on Co)", "energy_meV_per_magnetic_atom": 0}, {"order": "spins opposed in none of the Co–V pairs at 2.91 Å and all at 4.29 Å (1.5 μB on Co)", "energy_meV_per_magnetic_atom": 13.6}]}, "ground_state": {"method": "r²SCAN", "program": "dft", "energy_above_hull_meV_per_atom": 0}, "notes_on_the_results": {"notes": ["By their coarse meshes of k-points, the list's energies can be several meV off.", "Spins are opposed in all of the Co–V pairs at 2.91 Å and in none of the V–V pairs at 3.12 Å. The spins form (001) layers 2.3 to 3.6 Å apart, two up and two down.", "This is the lowest state found from 22 collinear starts. The list's distances and energies, per Co or V atom, are from rougher runs with fewer k-points, on one structure close to the final one. With the two compared states relaxed and with the full k-points, this state lies 10.7 meV per Co or V atom below parallel spins. The list leaves out further states, from +87 up."]}}